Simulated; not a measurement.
{"material": "amorphous SiO₂/largely crystalline HfO₂ with an oxide layer of 75% V and 25% Lu", "family": "dipole layers between amorphous silica and largely crystalline hafnia", "design": {"dopant": "Lu", "codopant": "V", "share": 75}, "added_cations_1e14_per_cm2": {"Lu": 1.81, "V": 5.44}, "method": "Learned potentials made this structure. NEP89 quenched the two films, and PET-MAD relaxed them, and then, with every mass set to 25 u, melted the middle of the stack at 5000 K, held it at 3200 K for 4.5 ps, cooled it to 1400 K in 9 ps and then to 100 K, and relaxed it. r²SCAN at 500 eV (PAW, Γ point, dipole correction) then relaxed it for up to 12 steps, towards 0.12 eV/Å. Atoms tagged 0 stayed where the potentials put them, and those tagged 2 moved as one body. The undoped stacks' and crystalline oxides' values were calculated beforehand in the DFT code, with the same PAW files. A threshold shift is the vacuum step of a blank, which is the same stack with a layer of HfO₂, less this stack's.", "check_against_measurements": "This method missed its check: for six elements, differences between mean shifts were 0.32 V off, where 0.25 was allowed and predicting no change gives 0.44. That supports a large change's direction, and not its size. The other quantities are unchecked. No measured shift was compared for Lu. No measured shift was compared for V.", "limits": "There is no silicon channel, gate metal or fixed charge, and the layer was put at the interface by hand. The potentials have no explicit long-range electrostatics. PET-MAD's energies favour large dipoles more than r²SCAN's do, so it probably exaggerates differences between layers. The slab's free faces can set its gap. The melt's height is fixed by an assumed volume for each oxide, which the added thickness mostly repeats.", "note": "This is one small glass. Its step scatters from glass to glass by 0.6 to 1.2 V, depending on the layer, so only the mean of many is a prediction. A state's shares are as the DFT code divides it among the atoms, and another division would give other shares.", "zero_of_the_shifts": "The blank only adds HfO₂ to HfO₂, which should shift nothing, yet its vacuum step lies 0.26 ± 0.05 V from that of the stack with no layer, for an unknown cause. So the zero of these shifts is unsure by about that much, and those from the blank were mostly more negative than the measured ones. This layer's mean shift is negative from the blank and positive from the stack with no layer, so the calculation doesn't show which way it moves a threshold.", "threshold_shift_of_all_cells_V": {"mean": -0.112, "standard_error": 0.066, "cells": 127, "mean_from_the_stack_with_no_layer": 0.15}, "r2SCAN": {"vacuum_step_hafnia_less_silica_eV": -1.322, "slab_gap_eV": 2.085, "highest_filled_state_shares": {"O": 0.93, "Si": 0.0, "Hf": 0.04, "V": 0.02, "Lu": 0.01}, "lowest_empty_state_shares": {"O": 0.25, "Si": 0.0, "Hf": 0.01, "V": 0.72, "Lu": 0.02}, "threshold_shift_V": -0.304, "largest_force_left_eV_per_angstrom": 0.058, "dopants": {"Lu": {"effective_coordination_number": 5.24, "oxygen_bond_angstrom": 2.183, "share_of_its_oxygens_on_Si": 0.4, "share_of_its_oxygens_on_Hf": 0.4}, "V": {"effective_coordination_number": 4.04, "oxygen_bond_angstrom": 1.726, "share_of_its_oxygens_on_Si": 0.12, "share_of_its_oxygens_on_Hf": 0.62}}, "Si_O_Si_bridges": 45, "oxygens_on_one_Si": 6, "O_O_bonds": 0}, "structure_from_the_learned_potentials": {"cell_angstrom": [10.5, 10.5, 30.0], "elements": "O Si O O O O O O O O O O O Si Si Si O O Si Si O O O O Si Si O Si Si O Si O Si O O O O Si O Si Si O O O Si O O O O O Si O O O O O O O Si O Si O Si O O Si Si Si Si O O O O Hf O O O Hf O O O Hf O O Hf O O Hf Hf O O Hf O O O O Hf O O O O Hf Hf O Hf O Hf Hf O Hf O O O Hf O O Hf O O Hf O O O Hf Hf O Hf O O O O Hf Hf O O Hf O O O O O Hf O O O V V O O O O V O O O Lu O O O O O V O O O Lu V O V O", "tags": "10011000111011110011001000001110011011000111110101101001111000011100110012112122211122112221111112212122222121121222112122112111221221122111222111111111111111111111111111", "positions_angstrom": [[8.427, 0.395, 11.384], [8.002, 7.991, 6.2], [7.133, 3.147, 7.571], [8.005, 6.505, 9.563], [0.559, 5.111, 10.086], [8.863, 3.274, 5.663], [6.727, 7.056, 5.813], [1.797, 2.548, 8.65], [3.011, 4.443, 10.738], [2.953, 5.576, 13.153], [2.209, 6.911, 10.966], [3.029, 1.208, 6.736], [0.057, 9.623, 12.145], [6.92, 0.823, 10.965], [10.455, 4.095, 11.222], [2.267, 6.934, 12.592], [7.755, 9.486, 5.538], [6.931, 1.698, 5.314], [7.399, 4.941, 12.024], [4.169, 9.319, 12.74], [6.109, 5.636, 7.946], [7.339, 0.576, 7.674], [0.043, 2.602, 10.659], [2.779, 5.827, 8.551], [5.842, 5.8, 6.359], [6.678, 1.872, 8.441], [9.803, 2.257, 8.118], [6.895, 0.259, 6.115], [5.001, 9.195, 9.684], [0.738, 7.244, 13.194], [2.742, 4.178, 12.321], [10.271, 7.116, 8.331], [10.006, 3.238, 6.8], [3.128, 8.152, 13.131], [3.851, 3.083, 12.75], [5.298, 10.439, 6.118], [7.85, 6.07, 13.072], [5.412, 2.582, 13.057], [10.113, 4.796, 7.246], [2.876, 5.554, 6.952], [8.895, 7.682, 8.989], [7.101, 2.092, 9.96], [6.532, 3.764, 12.785], [6.288, 10.136, 10.039], [9.73, 10.085, 10.828], [5.904, 4.677, 17.137], [8.03, 8.326, 7.784], [6.321, 5.335, 10.79], [1.516, 6.285, 6.367], [2.45, 4.638, 19.315], [0.221, 8.809, 13.517], [4.183, 9.732, 8.283], [5.904, 1.294, 12.129], [0.881, 2.665, 6.151], [4.234, 6.1, 6.228], [9.214, 8.737, 10.133], [1.213, 1.592, 13.439], [3.539, 0.208, 13.313], [2.122, 5.59, 10.001], [3.01, 3.944, 6.758], [10.464, 6.344, 6.907], [6.355, 4.455, 5.543], [4.367, 0.51, 7.321], [5.495, 2.191, 14.596], [0.19, 0.341, 9.727], [6.406, 6.267, 9.441], [2.219, 2.569, 7.07], [7.271, 3.165, 5.958], [0.384, 1.905, 9.272], [5.501, 7.646, 9.514], [9.401, 7.14, 5.901], [5.075, 1.674, 8.224], [3.737, 3.257, 17.263], [9.146, 10.13, 24.258], [7.637, 7.456, 20.951], [7.816, 10.369, 20.541], [5.645, 8.667, 22.865], [9.147, 5.622, 20.547], [2.146, 0.89, 22.678], [2.146, 3.415, 22.867], [7.396, 0.924, 24.634], [6.995, 3.587, 19.359], [0.553, 8.358, 17.025], [8.551, 7.151, 16.466], [7.395, 7.548, 23.155], [3.894, 6.174, 24.626], [3.853, 1.375, 21.0], [9.16, 9.198, 16.572], [2.146, 10.132, 24.26], [3.897, 8.982, 24.686], [9.144, 0.884, 22.675], [5.766, 0.747, 20.479], [7.334, 2.263, 21.031], [8.898, 4.369, 11.546], [2.298, 1.335, 15.916], [0.519, 4.824, 20.948], [9.198, 1.412, 20.536], [3.896, 0.924, 24.63], [2.146, 8.665, 22.867], [5.158, 4.639, 19.744], [5.646, 6.141, 22.673], [1.861, 6.244, 20.473], [3.895, 2.299, 23.159], [9.145, 3.41, 22.87], [5.646, 4.883, 24.255], [7.392, 3.734, 24.685], [3.894, 7.55, 23.156], [0.664, 3.422, 19.276], [7.394, 8.982, 24.682], [5.811, 6.415, 20.502], [2.031, 1.791, 18.87], [0.397, 3.731, 24.685], [5.8, 2.035, 19.043], [5.646, 10.133, 24.258], [9.147, 8.661, 22.867], [0.393, 6.172, 24.635], [9.11, 8.874, 20.36], [0.234, 3.39, 17.256], [9.149, 6.134, 22.674], [2.028, 0.525, 20.553], [2.14, 6.138, 22.676], [3.896, 3.733, 24.684], [0.21, 6.11, 18.774], [4.059, 8.774, 18.474], [0.395, 7.545, 23.16], [3.819, 6.98, 20.97], [4.117, 5.127, 18.13], [4.036, 0.421, 17.796], [0.396, 8.981, 24.686], [7.395, 6.175, 24.626], [4.467, 8.903, 16.384], [2.145, 4.882, 24.258], [7.394, 2.297, 23.16], [0.154, 7.407, 20.994], [0.603, 2.176, 21.031], [0.396, 2.296, 23.159], [5.645, 3.416, 22.864], [0.05, 10.218, 20.702], [5.172, 6.956, 18.596], [7.892, 2.643, 17.671], [5.648, 0.89, 22.678], [9.146, 4.882, 24.258], [0.393, 0.922, 24.63], [9.938, 1.58, 18.759], [7.135, 9.465, 15.985], [0.996, 6.78, 17.337], [9.504, 2.204, 16.911], [6.128, 6.984, 15.778], [4.197, 9.302, 11.107], [7.812, 5.665, 18.581], [9.455, 8.497, 14.464], [7.338, 5.984, 16.912], [5.492, 8.975, 13.644], [0.643, 5.941, 15.951], [5.357, 9.445, 19.738], [6.822, 3.11, 15.872], [9.842, 0.513, 16.454], [8.865, 2.578, 15.396], [1.285, 9.606, 14.446], [7.279, 4.963, 20.954], [1.069, 4.098, 12.451], [3.068, 1.705, 17.437], [2.525, 9.35, 19.598], [9.144, 3.692, 19.814], [8.873, 8.861, 18.476], [9.312, 6.292, 14.564], [5.799, 8.611, 15.4], [2.731, 6.828, 17.91], [2.12, 0.639, 14.288], [8.011, 4.93, 15.755]]}, "structure_after_r2SCAN": {"cell_angstrom": [10.5, 10.5, 30.0], "elements": "O Si O O O O O O O O O O O Si Si Si O O Si Si O O O O Si Si O Si Si O Si O Si O O O O Si O Si Si O O O Si O O O O O Si O O O O O O O Si O Si O Si O O Si Si Si Si O O O O Hf O O O Hf O O O Hf O O Hf O O Hf Hf O O Hf O O O O Hf O O O O Hf Hf O Hf O Hf Hf O Hf O O O Hf O O Hf O O Hf O O O Hf Hf O Hf O O O O Hf Hf O O Hf O O O O O Hf O O O V V O O O O V O O O Lu O O O O O V O O O Lu V O V O", "tags": "10011000111011110011001000001110011011000111110101101001111000011100110012112122211122112221111112212122222121121222112122112111221221122111222111111111111111111111111111", "positions_angstrom": [[8.424, 0.381, 11.372], [8.002, 7.991, 6.2], [7.133, 3.147, 7.571], [7.994, 6.515, 9.576], [0.513, 5.128, 10.086], [8.863, 3.274, 5.663], [6.727, 7.056, 5.813], [1.797, 2.548, 8.65], [2.957, 4.462, 10.728], [2.907, 5.629, 13.124], [2.192, 6.942, 10.92], [3.029, 1.208, 6.736], [0.167, 9.698, 12.015], [6.919, 0.81, 10.948], [10.41, 4.096, 11.216], [2.257, 6.997, 12.543], [7.755, 9.486, 5.538], [6.931, 1.698, 5.314], [7.348, 4.93, 11.978], [4.081, 9.426, 12.589], [6.109, 5.636, 7.946], [7.339, 0.576, 7.674], [0.044, 2.61, 10.646], [2.779, 5.827, 8.551], [5.842, 5.8, 6.359], [6.678, 1.872, 8.441], [9.803, 2.257, 8.118], [6.895, 0.259, 6.115], [4.993, 9.188, 9.648], [0.73, 7.347, 13.109], [2.679, 4.224, 12.309], [10.271, 7.116, 8.331], [10.006, 3.238, 6.8], [3.145, 8.204, 13.07], [3.78, 3.116, 12.722], [5.298, 10.439, 6.118], [7.78, 6.139, 12.922], [5.328, 2.578, 12.999], [10.113, 4.796, 7.246], [2.876, 5.554, 6.952], [8.895, 7.682, 8.989], [7.128, 2.077, 9.947], [6.463, 3.804, 12.847], [6.281, 10.113, 10.045], [9.732, 10.108, 10.77], [5.722, 5.027, 16.696], [8.03, 8.326, 7.784], [6.284, 5.266, 10.732], [1.516, 6.285, 6.367], [2.325, 4.924, 18.992], [0.242, 8.92, 13.406], [4.183, 9.732, 8.283], [5.86, 1.346, 12.044], [0.881, 2.665, 6.151], [4.234, 6.1, 6.228], [9.213, 8.737, 10.128], [1.037, 1.602, 13.19], [3.416, 0.313, 13.103], [2.079, 5.607, 9.984], [3.01, 3.944, 6.758], [10.464, 6.344, 6.907], [6.355, 4.455, 5.543], [4.367, 0.51, 7.321], [5.387, 2.149, 14.521], [0.17, 0.35, 9.656], [6.398, 6.26, 9.433], [2.219, 2.569, 7.07], [7.271, 3.165, 5.958], [0.387, 1.915, 9.261], [5.496, 7.637, 9.518], [9.401, 7.14, 5.901], [5.075, 1.674, 8.224], [3.649, 3.523, 16.97], [9.015, 10.396, 23.935], [7.513, 7.715, 20.632], [7.688, 10.635, 20.235], [5.515, 8.932, 22.542], [9.016, 5.884, 20.265], [2.015, 1.155, 22.355], [2.016, 3.681, 22.544], [7.266, 1.189, 24.311], [6.878, 3.829, 19.069], [0.421, 8.614, 16.759], [8.43, 7.429, 16.244], [7.264, 7.814, 22.832], [3.764, 6.44, 24.303], [3.727, 1.642, 20.671], [9.047, 9.48, 16.293], [2.016, 10.398, 23.937], [3.766, 9.248, 24.363], [9.013, 1.15, 22.352], [5.64, 1.0, 20.164], [7.208, 2.525, 20.713], [8.842, 4.318, 11.538], [2.163, 1.634, 15.634], [0.394, 5.09, 20.646], [9.078, 1.677, 20.21], [3.766, 1.19, 24.307], [2.016, 8.93, 22.544], [5.059, 4.905, 19.364], [5.516, 6.406, 22.35], [1.743, 6.503, 20.178], [3.765, 2.565, 22.836], [9.015, 3.676, 22.547], [5.515, 5.149, 23.932], [7.262, 4.0, 24.362], [3.764, 7.816, 22.834], [0.528, 3.713, 18.954], [7.264, 9.248, 24.359], [5.698, 6.665, 20.17], [1.901, 2.084, 18.55], [0.267, 3.997, 24.362], [5.698, 2.279, 18.723], [5.516, 10.399, 23.935], [9.017, 8.927, 22.544], [0.263, 6.438, 24.312], [8.983, 9.147, 20.066], [0.119, 3.662, 16.922], [9.019, 6.399, 22.351], [1.899, 0.807, 20.224], [2.01, 6.404, 22.353], [3.766, 3.999, 24.362], [0.054, 6.341, 18.464], [3.928, 9.054, 18.172], [0.265, 7.81, 22.837], [3.699, 7.241, 20.648], [3.991, 5.421, 17.783], [3.902, 0.687, 17.516], [0.266, 9.247, 24.363], [7.265, 6.441, 24.303], [4.364, 9.176, 16.093], [2.015, 5.148, 23.935], [7.264, 2.562, 22.837], [0.034, 7.675, 20.672], [0.473, 2.457, 20.706], [0.266, 2.562, 22.836], [5.515, 3.682, 22.541], [-0.078, 10.5, 20.379], [5.029, 7.232, 18.281], [7.771, 2.968, 17.338], [5.518, 1.156, 22.355], [9.015, 5.147, 23.936], [0.263, 1.187, 24.307], [9.808, 1.871, 18.433], [7.053, 9.78, 15.724], [0.869, 7.04, 17.068], [9.388, 2.482, 16.585], [6.076, 7.287, 15.46], [4.072, 9.35, 10.973], [7.596, 5.953, 18.319], [9.393, 8.691, 14.238], [7.205, 6.253, 16.639], [5.486, 9.206, 13.379], [0.568, 6.164, 15.689], [5.238, 9.703, 19.424], [6.708, 3.386, 15.537], [9.75, 0.792, 16.152], [8.745, 2.83, 15.055], [1.287, 9.705, 14.363], [7.147, 5.213, 20.671], [1.015, 4.14, 12.448], [2.963, 1.985, 17.143], [2.391, 9.626, 19.294], [9.014, 3.975, 19.5], [8.747, 9.164, 18.188], [9.248, 6.487, 14.393], [5.726, 8.909, 15.141], [2.591, 7.118, 17.61], [2.018, 0.775, 14.091], [7.971, 5.176, 15.574]]}, "run_times": ["melt and quench of 2 cells with the learned potential PET-MAD, 64 runs (170 atoms): 2,165 to 5,495 s each on 4 vCPUs (AMD EPYC, Intel Xeon).", "r²SCAN relaxation, 128 runs (170 atoms): 115 to 897 s each on 16 vCPUs (AMD EPYC, Intel Xeon).", "HSE06 single point, 4 runs (170 atoms): 672 to 1,406 s each on 16 vCPUs (AMD EPYC, Intel Xeon)."]}